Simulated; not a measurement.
{"formula": "AgGaS2", "space_group": "I-42d", "property": "the band gap in LAK, TASK, mTASK or HLE17, semilocal stand-ins for a hybrid", "method": {"name": "a meta-GGA made for gaps, starting from the crystal as relaxed in r²SCAN", "program": "VASP 6.6.1", "settings": {"functional": "TASK"}, "run_in": "TASK", "in_general": "Each meta-GGA is self-consistent on the ground state's structure and magnetic order, without spin–orbit coupling. In our tests against measured gaps, mean errors for s–p semiconductors and wide-gap insulators were: TASK +0.1 and −0.5 eV, mTASK +0.4 and +0.5, LAK −0.2 and −2.4, HLE17 −0.3 and −1.7, and r²SCAN −0.6 and −2.5. All were low for oxides with empty d shells, and TASK averaged −0.7 in oxides and fluorides. VASP gives the levels, and our own scripts find the band edges. Any check in GPAW calls Libxc through a wrapper of our own for LAK and HLE17, and makes some of its PAW files afresh."}, "values": {"band_gap_in_TASK_in_eV": 2.44, "excess_of_the_least_direct_gap_over_the_band_gap_in_TASK_in_eV": 0}, "structure": {"cell": {"a": 5.758, "c": 10.384}, "sites": [["Ag", "4a", 0, 0, 0], ["Ga", "4b", 0, 0, 0.5], ["S", "8d", 0.2894, 0.25, 0.125]], "relaxed_in": "r²SCAN", "starting_structure": "a measured one from the Crystallography Open Database"}, "notes_on_the_results": {"notes": ["Band gap in TASK, by VASP, on the structure that r²SCAN gave: 2.44 eV, direct, at Γ.", "Band gap in r²SCAN itself, by our DFT code in the ground state: 1.57 eV, direct, at Γ."]}, "run_times": {"this_calculation": ["VASP, TASK ground state and band-edge search (8 atoms, 75 k-points): 2.0 min on 16 vCPUs (AMD EPYC)."]}}